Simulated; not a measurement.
{"material": "A free film of tetragonal (P4₂/nmc) ZrO2 with (001) faces, 6 layers of cations thick, at +3% biaxial strain, bare", "series": ["A free film of tetragonal (P4₂/nmc) ZrO2 with (001) faces, 6 layers of cations thick, bare. What changes is the strain.", "A free film of a compound in the phase tetragonal (P4₂/nmc) with (001) faces, 6 layers of cations thick, at +3% biaxial strain, bare. What changes is the compound.", "A free film of ZrO2 with faces that come from the fluorite cube's {100}, 6 layers of cations thick, at +3% biaxial strain, bare. What changes is the phase and its face."], "method": "Plane-wave PAW DFT in VASP 6.6.1, with static nuclei and a 600 eV cutoff, on a neutral periodic film of Zr12O24 with 14 Å of vacuum and a dipole correction. It was cut from the crystal's r²SCAN+rVV10 structure (indexed on a cell of 3.595, 3.595 and 5.204 Å at 90.0°, 90.0° and 90.0°), with a face of 5.236 × 5.236 Å at 90.0°. Energies are on a 2×2 k-mesh that is shifted off Γ. Levels are on a 2×2 one with Γ, which can miss a band's edge, and so are HSE06's energies, as differences from r²SCAN+rVV10's. One-shot HSE06 is HSE06's energy and levels on r²SCAN+rVV10's orbitals, without self-consistency. There is no vibrational energy, substrate or electrode. The learned potential PET-MAD, with an electrostatic term of ours, relaxed 179 arrangements of a face on 1 cut between the layers of cations, with the inside held, and then 29 whole films. It also relaxed 10 starts made from the forms that like films take at another thickness or strain, in a smaller cell or in a like compound. With steps from PET-MAD, r²SCAN+rVV10 relaxed 9 structures, and this is the lowest that keeps the phase. The others ended -0.64, -0.64, -0.65, -0.65, -0.84, -0.84, -0.85 and -1.09 eV from it. One that only DFT keeps may have little or no barrier against leaving its phase. No larger cell was searched, and no other phase unless this film or a like one fell into it. It was held to the symmetry that it was cut with. The other functionals' values are single points on that structure and on its crystal's. By our own marks, a film keeps its phase if at most a twentieth of its middle layers' bonds break, as few are new, and as vectors they lie within 0.3 Å of the crystal's on average, and keep 40% of the differences between their lengths. A bond that moves by over 1.2 Å counts as broken.", "known_errors": ["r²SCAN+rVV10's bare surface energies, as means over Wulff shapes, against 17 measured on oxides, nearly all by calorimetry on powders: 28% off on average (our mark is 25%), and 7 are too large in size; the changes between them are 79% off (mark 50%), and 37 of 49 go the right way. This missed our marks. The measurements disagree too: monoclinic ZrO2 has 3.45 J/m² by its heat of solution (Radha et al., 2009), and 1.93 by that of adsorbing water (Drazin and Castro, 2015).", "r²SCAN+rVV10's shifts of the outer atoms, against 18 from diffraction on TiO2, Al2O3, MgO and ZnO: 64% off on average (our mark is 40%), and 12 are too large in size; 16 of 18 have the right sign. This missed our marks.", "The crystals' ionisation energies in HSE06, one-shot or self-consistent, against 9 from photoemission on oxides and GaN: 7% off on average (our mark is 10%), and 3 are too large in size; the changes between them are 71% off (mark 50%), and 24 of 27 go the right way. This missed our marks.", "A search with twice the effort, from another seed, found a lower form, by over 0.02 J/m², in 0 of 40 bare films that keep their phase. The largest gain was 0.00 J/m², or 0% of their mean surface energy.", "The records give the forms so found, but a film with no such start may have missed as much.", "In PBEsol, Quantum ESPRESSO's energies for each area differ from VASP's by 1.1% on average, in 82 of our bare films.", "On average over the 319 of our bare ZrO2 films that had both, one-shot HSE06 differs from self-consistent HSE06 by 0.2% in the energy for each area, +0.05 eV (+0.6%) in the ionisation energy and +0.12 eV (+2.4%) in the gap."], "thickness_at_the_crystal's_density_nm": 1.54, "r²SCAN+rVV10_phase": "Of the 48 bonds that its middle has as cut, it has broken 0, and it has made 0 new. As vectors they lie 0.05 Å from the crystal's, and have 119% of the differences between their lengths. The coordination there is 6.0. So it keeps its phase, but only while its symmetry is held. Without its symmetry, the lowest film that was found lies 1.09 eV a cell (91 meV per cation) lower in r²SCAN+rVV10, at the same lattice. Of the 48 bonds that that one's middle has as cut, it has broken 12, and it has made 0 new. As vectors they lie 0.92 Å from the crystal's, and have -38% of the differences between their lengths. The coordination there is 6.5. So it has left its phase, as it was cut. Of the compound's crystals that we calculated, each turned and strained to fit, the nearest to its middle is monoclinic (P2₁/c), with the atoms a root-mean-square 0.14 Å off, and the next is non-polar orthorhombic (Pbcn), at 0.32 Å.", "energies": {"about": "The film's energy over that of its crystal under the same strain, for the area of its two faces, so it's their mean.", "surface_energy_J_per_m2": {"r²SCAN+rVV10": 1.624, "r²SCAN": 1.377, "PBEsol": 1.334, "LDA": 1.609, "one-shot HSE06": 1.252, "HSE06": 1.256, "spread_as_percent_of_the_main_value": 23}, "the_compound's_usual_phase": "monoclinic (P2₁/c)", "the_film's_energy_over_that_phase's_crystal_meV_per_cation": {"r²SCAN+rVV10": 629.2, "r²SCAN": 563.6, "PBEsol": 577.4, "LDA": 683.1, "one-shot HSE06": 574.2, "HSE06": 573.6}, "its_own_crystal's_part_of_that_meV_per_cation": {"r²SCAN+rVV10": 166.0, "r²SCAN": 170.8, "PBEsol": 196.9, "LDA": 224.1, "one-shot HSE06": 217.1, "HSE06": 215.4}}, "r²SCAN+rVV10_stress": {"about": "The film's stress beyond its crystal's, as the mean of its two faces. It's positive where a face would shrink, and x is along the cell's first axis.", "surface_stress_N_per_m": {"xx": 0.56, "yy": 0.56, "xy": -5.95}, "the_crystal's_own_GPa": {"xx": 15.95, "yy": 15.95, "xy": 0.02}}, "levels_eV": {"the_top's_vacuum_over_the_bottom's": {"r²SCAN+rVV10": 0.0, "r²SCAN": 0.0, "PBEsol": 0.0, "LDA": 0.0, "HSE06": 0.0}, "about_the_edges": "Against the vacuum beside each face. The film's own edges are its last filled and first empty levels, wherever in the film they lie. The crystal's edges are those of the bulk, placed by the mean potential at the middle layers' cations, so they leave out surface states and confinement.", "the_film's_own_edges": {"r²SCAN+rVV10": {"top": {"ionisation_energy": 7.22, "electron_affinity": 3.63}, "bottom": {"ionisation_energy": 7.22, "electron_affinity": 3.63}, "gap": 3.59}, "one-shot HSE06": {"top": {"ionisation_energy": 7.98, "electron_affinity": 3.14}, "bottom": {"ionisation_energy": 7.98, "electron_affinity": 3.14}, "gap": 4.84}, "HSE06": {"top": {"ionisation_energy": 7.93, "electron_affinity": 3.25}, "bottom": {"ionisation_energy": 7.93, "electron_affinity": 3.25}, "gap": 4.67}}, "the_crystal's_edges": {"r²SCAN+rVV10": {"top": {"ionisation_energy": 7.68, "electron_affinity": 3.72}, "bottom": {"ionisation_energy": 7.68, "electron_affinity": 3.72}, "gap": 3.96}, "one-shot HSE06": {"top": {"ionisation_energy": 8.41, "electron_affinity": 3.23}, "bottom": {"ionisation_energy": 8.41, "electron_affinity": 3.23}, "gap": 5.18}, "HSE06": {"top": {"ionisation_energy": 8.42, "electron_affinity": 3.34}, "bottom": {"ionisation_energy": 8.42, "electron_affinity": 3.34}, "gap": 5.08}}}, "r²SCAN+rVV10_structure": {"about": "Coordinations are Hoppe's effective ones, with their weighted bond lengths. An anion's charge is Bader's, with its hydrogens'. A face's anions are those down to 1.2 Å under its outer layer of cations.", "space_group_within_0.05_A": "Pmmn", "its_cut_leaves_two_like_faces": true, "the_crystal": {"coordination": 6.6, "bond_A": 2.186, "bader_charge_e": 2.69, "anions": ["8 O on 4 cations at 2.27 Å, -1.34 e"]}, "layers_of_cations_from_the_top": {"coordination": [4.5, 5.5, 6.0, 6.0, 5.5, 4.5], "bond_A": [2.076, 2.138, 2.161, 2.161, 2.138, 2.076], "bader_charge_e": [2.61, 2.67, 2.68, 2.68, 2.67, 2.61]}, "spacings_between_them_A": [2.609, 2.6, 2.592, 2.6, 2.609], "their_changes_from_the_crystal's_percent": [1.4, 1.0, 0.7, 1.0, 1.4], "each_face's_anions_and_any_foreign_ones_inside": {"top": ["2 O on 2 cations at 2.06 Å, -1.27 e", "2 O on 4 cations at 2.29 Å, -1.35 e"], "bottom": ["2 O on 2 cations at 2.06 Å, -1.27 e", "2 O on 4 cations at 2.29 Å, -1.35 e"]}, "cell_A": [[5.236, 0.0, 0.0], [0.0, 5.236, 0.0], [0.0, 0.0, 28.8]], "fractional_positions": {"O": "0.2500 0.7500 0.7568; 0.7500 0.2500 0.7568; 0.2500 0.2500 0.6955; 0.7500 0.7500 0.6955; 0.2500 0.7500 0.6673; 0.7500 0.2500 0.6673; 0.2500 0.2500 0.6023; 0.7500 0.7500 0.6023; 0.2500 0.7500 0.5783; 0.7500 0.2500 0.5783; 0.2500 0.2500 0.5114; 0.7500 0.7500 0.5114; 0.2500 0.7500 0.4886; 0.7500 0.2500 0.4886; 0.2500 0.2500 0.4217; 0.7500 0.7500 0.4217; 0.2500 0.7500 0.3977; 0.7500 0.2500 0.3977; 0.2500 0.2500 0.3327; 0.7500 0.7500 0.3327; 0.2500 0.7500 0.3045; 0.7500 0.2500 0.3045; 0.2500 0.2500 0.2432; 0.7500 0.7500 0.2432", "Zr": "0.0000 0.0000 0.7259; 0.5000 0.5000 0.7259; 0.5000 0.0000 0.6353; 0.0000 0.5000 0.6353; 0.0000 0.0000 0.5450; 0.5000 0.5000 0.5450; 0.5000 0.0000 0.4550; 0.0000 0.5000 0.4550; 0.0000 0.0000 0.3647; 0.5000 0.5000 0.3647; 0.5000 0.0000 0.2741; 0.0000 0.5000 0.2741"}}, "run_times": ["a crystal's r²SCAN+rVV10 relaxation in VASP, with steps from PET-MAD, 11 runs (12 to 24 atoms): 274 to 1,537 s each on 16 vCPUs (AMD EPYC, Intel Xeon).", "a search of the faces with the learned potential PET-MAD, 2 runs (36 atoms): 219 to 261 s each on 16 vCPUs (AMD EPYC).", "a film's r²SCAN+rVV10 relaxation in VASP, with steps from PET-MAD, 18 runs (36 atoms): 638 to 2,273 s each on 16 vCPUs (AMD EPYC, Intel Xeon).", "relaxations with the learned potential PET-MAD, 2 runs (36 atoms): 55 to 62 s each on 8 vCPUs (AMD EPYC, Intel Xeon).", "a film's single points in VASP, in r²SCAN+rVV10, r²SCAN, PBEsol and the LDA, with Bader's charges by critic2 (36 atoms): 880 s on 16 vCPUs (Intel Xeon).", "a film's one-shot HSE06 single point in VASP, after one in r²SCAN+rVV10 (36 atoms): 362 s on 16 vCPUs (AMD EPYC).", "a film's HSE06 single point in VASP, after one in r²SCAN+rVV10 (36 atoms): 2,258 s on 32 vCPUs (AMD EPYC).", "a crystal's single points in VASP, in r²SCAN+rVV10, r²SCAN, PBEsol and the LDA, with Bader's charges by critic2, 2 runs (12 atoms): 151 to 185 s each on 8 vCPUs (AMD EPYC).", "a crystal's one-shot HSE06 single point in VASP, after one in r²SCAN+rVV10, 4 runs (12 atoms): 97 to 197 s each on 8 vCPUs (AMD EPYC).", "a crystal's HSE06 single point in VASP, after one in r²SCAN+rVV10, 2 runs (12 atoms): 659 to 714 s each on 16 vCPUs (AMD EPYC).", "a crystal's single points in VASP, in r²SCAN+rVV10, r²SCAN, PBEsol and the LDA, with Bader's charges by critic2, 2 runs (12 atoms): 155 to 179 s each on 16 vCPUs (AMD EPYC).", "a crystal's HSE06 single point in VASP, after one in r²SCAN+rVV10, 2 runs (12 atoms): 952 to 1,148 s each on 32 vCPUs (AMD EPYC).", "a crystal's r²SCAN+rVV10 relaxation in VASP, with steps from PET-MAD, 2 runs (12 atoms): 330 to 446 s each on 8 vCPUs (Intel Xeon)."]}